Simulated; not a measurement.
{"formula": "Lu3Mg2VS8", "space_group": "R-3m", "property": "effective masses", "method": {"name": "r²SCAN without spin–orbit coupling or phonons, as the bare bands' conductivity masses, averaged over each edge's carriers at 300 K", "program": "The DFT code and BoltzTraP2 26.3.1", "known_error": "We have no test on magnets or on bands as narrow as its holes', whose masses depend strongly on the functional, and whose real carriers often hop as small polarons."}, "notes": ["A carrier's mass is the harmonic mean over directions.", "The distance to the next band is the least at one k-point, among the states within 0.1 eV of the edge.", "The masses are averaged over magnetic domains.", "The moments are held in their order, which a real crystal may have lost at 300 K. Another order, even of nearly the same energy, can halve or double a heavy mass.", "The remaining notes are on the crystal's structure and ground state.", "r²SCAN can choose the wrong magnetic order, or give one to a crystal that really has none."], "caution": "Some of these results are doubtful; see the notes after them.", "structure": {"cell": {"a": 7.657, "c": 18.511}, "sites": [["Lu", "9d", 0.5, 0, 0.5], ["Mg", "6c", 0, 0, 0.375], ["V", "3a", 0, 0, 0], ["S", "6c", 0, 0, 0.2444], ["S", "18h", 0.1539, 0.8461, 0.0797]], "relaxed_in": "r²SCAN", "starting_structure": "a calculated one from the Alexandria database"}, "values": {"electron_mass_mₑ": 2.9, "electron_masses_by_direction_mₑ": {"in the ab plane": 3.9, "along c": 2.0}, "electron_density_of_states_mass_mₑ": 2.4, "effective_density_of_conduction_states_at_300_K_per_cm3": 9.3e+19, "distance_to_the_next_conduction_band_of_its_spin_eV": 1.0, "hole_mass_mₑ": 5.3, "hole_masses_by_direction_mₑ": {"in the ab plane": 5.5, "along c": 4.9}, "hole_density_of_states_mass_mₑ": 5.7, "effective_density_of_valence_states_at_300_K_per_cm3": 3.4e+20, "distance_to_the_next_valence_band_of_its_spin_eV": 0.05}, "ground_state": {"method": "r²SCAN", "program": "dft", "energy_above_hull_meV_per_atom": 39, "magnetic_order": "antiferromagnetic"}, "notes_on_the_results": {"notes": ["HSE06 puts a band edge in another valley, so the masses may differ from these.", "The gap of these bands, 0.68 eV, is well under HSE06's, 2.14, but HSE06 can overstate the gaps of such compounds, so either may be the nearer.", "The magnetic cell is twice as large as the crystal's primitive cell. That folds the bands, so the next band can be the same one, brought from another wavevector.", "The remaining notes are on the crystal's structure and ground state.", "In its magnetic order, a distortion strains the crystal by up to 0.3% and shifts atoms by up to 0.02 Å, which is averaged out in the structure that is given.", "Without a U, the gap in r²SCAN of a compound with moments on an open d shell can be several times too narrow."]}, "run_times": {"this_property": ["r²SCAN single point with band energies, 8 runs (28 atoms, 64 k-points, spin-polarised): from 37 s (bands at 1 k-point) to 3.4 min (bands at 171 k-points) on 16 vCPUs, summing to 18 min.", "BoltzTraP2, band interpolation and Boltzmann transport (28 atoms, 12 bands, 376 irreducible k-points): 4 s on 4 vCPUs (AMD EPYC).", "Together these used 4.9 vCPU-hours."]}}